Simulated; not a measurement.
{"formula": "Zr6IrZn5", "space_group": "Cmmm", "property": "Bader charges", "method": {"name": "r²SCAN, with Bader's analysis of the density", "program": "our DFT code", "known_error": "In our tests on over 100 crystals, our DFT code's and VASP's mean charges of an element differed by 0.01 e in the median, and by about 0.3 e at most, in perchlorates, where our DFT code's match a calculation with all the electrons."}, "notes": ["Sites are numbered by element in the order of the structure's list, and are given only where an element's atoms differ by 0.05 e or more.", "A Bader charge is not an oxidation state: in a salt it's usually smaller, and in an alloy it also counts how the atoms share the space.", "Our own script averages the atoms' charges, and gives any maximum of the density on a bond between two like atoms of a non-metal or metalloid to those atoms.", "Electrons between the atoms, as in an electride, count as an atom's unless the density has a maximum there.", "The values leave out spin–orbit coupling."], "values": {"mean_charges_e": {"Zr": 1.25, "Ir": -2.38, "Zn": -1.02}, "charges_of_unlike_sites_e": {"Zr1": 1.32, "Zr2": 1.22, "Zn1": -1.0, "Zn2": -0.93, "Zn3": -1.13}, "mean_basin_volumes_Å3": {"Zr": 15.9, "Ir": 27.2, "Zn": 19.3}}, "structure": {"cell": {"a": 4.68, "b": 14.109, "c": 6.625}, "sites": [["Zr", "4k", 0, 0, 0.249], ["Zr", "8n", 0, 0.335, 0.2488], ["Ir", "2b", 0.5, 0, 0], ["Zn", "2c", 0.5, 0, 0.5], ["Zn", "4i", 0, 0.1691, 0], ["Zn", "4j", 0, 0.1699, 0.5]], "relaxed_in": "r²SCAN", "starting_structure": "a calculated one from the Alexandria database"}, "ground_state": {"method": "r²SCAN", "program": "our DFT code", "energy_above_hull_meV_per_atom": 38, "magnetic_order": "none"}, "run_times": {"this_property": ["Our DFT code, r²SCAN single point with Bader charges (12 atoms, 432 k-points): 18 s on 16 vCPUs (AMD EPYC)."]}}